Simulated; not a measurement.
{"formula": "HfNiZn5", "space_group": "P4/mmm", "property": "surface energy and work function", "of": {"face": "(1 0 0)", "terminations": ["HfNiZn2, with 3 Zn at 2.07 Å beneath it as cut", "3 Zn, with HfNiZn2 at 2.07 Å beneath it as cut"]}, "method": {"name": "r²SCAN on a slab", "program": "dft", "known_error": "In our r²SCAN tests, work functions were 0.2 eV too low on average and up to 0.7 (37 faces of 16 crystals), and five elements' mean surface energies within 21% of measurement; compounds' are untested."}, "notes": ["The slab has no spin, so any moment that Ni would take up at the face is left out.", "The surface stress is rough: in our test on one face of a metal, it went from 0.8 to 1.9 N/m with the mesh and the thickness.", "The cut breaks 23.2 Zn–Zn (2.78 to 2.93 Å), 15.5 Hf–Zn (2.78 to 2.93 Å) and 7.7 Ni–Zn (2.43 Å) bonds per nm², for the two new faces together.", "The slab's two sides differ, so its energy and stress are their means, and any pair of numbers is in the order of the terminations.", "The slab is bare and stoichiometric. A learned potential (PET-OMat) chose its cut and starting positions, from which r²SCAN relaxed it, with its middle held. A reconstruction may have been missed, and no other thickness was tried.", "The values leave out spin–orbit coupling."], "structure": {"cell": {"a": 4.141, "c": 6.248}, "sites": [["Hf", "1a", 0, 0, 0], ["Ni", "1b", 0, 0, 0.5], ["Zn", "1c", 0.5, 0.5, 0], ["Zn", "4i", 0, 0.5, 0.2968]], "relaxed_in": "r²SCAN", "starting_structure": "a calculated one from the Alexandria database", "slab": {"atoms": 28, "thickness_A": 16.6, "surface_cell": {"a": 4.14, "b": 6.25, "gamma": 90.0}}}, "values": {"mean_surface_energy_J_per_m2": 1.58, "work_function_eV": [4.33, 3.93], "mean_tensile_surface_stress_averaged_over_directions_N_per_m": 0.4, "outer_atoms_move_out_from_slab_middle_A": [{"Hf": -0.04, "Ni": -0.02, "Zn": -0.09}, {"Zn": {"least": -0.24, "greatest": -0.05}}]}, "ground_state": {"method": "r²SCAN", "program": "dft", "energy_above_hull_meV_per_atom": 37, "magnetic_order": "none"}, "run_times": {"this_property": ["The learned potential PET-OMat, first guess at the structure, which DFT may not use (7 atoms): 12 s on 4 vCPUs (Intel Xeon).", "The learned potential PET-OMat, screening and relaxations of candidate slabs, 3 runs (at most 112 atoms): from 58 s (1 face) to 6.4 min (13 faces) on 16 vCPUs (AMD EPYC), summing to 8.9 min.", "r²SCAN relaxation in a fixed cell, 4 runs (cell with vacuum): from 13 s (21 atoms, 81 k-points, 4 steps) to 36 s (35 atoms, 35 k-points, 5 steps) on 16 vCPUs (AMD EPYC), summing to 1.8 min.", "r²SCAN single point, 5 runs: from 11 s (14 atoms, 1,100 k-points) to 59 s (35 atoms, 70 k-points, cell with vacuum) on 16 vCPUs, summing to 2.8 min.", "r²SCAN single point, 3 runs (7 atoms): from 48 s (2,156 k-points) to 2.5 min (2,170 k-points) on 4 vCPUs (Intel Xeon), summing to 4.5 min.", "Together these used 3.9 vCPU-hours.", "These runs were for 4 cuts of its faces together."]}}